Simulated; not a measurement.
{"property": "how strain changes a point defect's energies", "host": "fluorite-type CoSi2", "formula": "CoSi2", "defect": "Au on a site of Co", "symbol": "Au_Co", "method": "Plane-wave PAW DFT, in a supercell of 96 sites with 6×6×6 k-points, Methfessel–Paxton smearing of 0.2 eV and the defect's own symmetry, at 0 K and without vibrations, dispersion or spin–orbit coupling. It started on that site and was rattled and relaxed, and no other site was searched. PBEsol relaxed the atoms to 0.005 eV/Å without strain, and to 0.01 at each strain of the series. r²SCAN and RPBE each moved the atoms again, without strain. Each method has its own lattice and elastic constants, and its cutoff's middle is 390 eV in PBEsol, 570 eV in r²SCAN and 390 eV in RPBE. Each relaxed cell was searched for lower electronic states of that symmetry. A strained one starts from the unstrained structure and magnetic order, so another form may come lower under strain. Dipoles come from the stress less the perfect supercell's, averaged over the defect's own symmetry.", "known_error": "On about 4×4×4 k-points the main method (PBEsol, or RPBE in Fe, Co and Ni) missed 63 measured volumes of solutes and vacancies in elemental metals by just over 25% of their mean size on average, with every clear sign right, which narrowly fails a mark that was set beforehand. It was worst in iron and for both vacancies that were checked, whose contractions came out about twice the measured ones. No compound was checked. The series' departures from straight lines depend on the k-mesh, and are unsure.", "definitions": "Strain and stress are positive in tension. The conventional cell's a lies along x and its b in the plane of x and y, and tensors are listed as xx, yy, zz, yz, xz and xy. The elastic dipole is minus the formation energy's slope in the strain, with the atoms' chemical potentials fixed. The relaxation volume is that energy's slope in the pressure, where 1 Å³ is 6.24 meV/GPa. It's the crystal's change of volume at a fixed number of sites. An atom's listed neighbours are only its nearest, and may leave out bonds that are over about a tenth longer. Under biaxial strain the crystal is a film on the named plane with a free face, and under uniaxial stress a bar along the named direction with free sides, both by linear elasticity.", "notes": [], "host_crystal": {"space_group": "Fm-3m", "a_b_c_Å": {"PBEsol": [5.312, 5.312, 5.312], "r²SCAN": [5.315, 5.315, 5.315], "RPBE": [5.391, 5.391, 5.391]}, "volume_per_atom_Å3": {"PBEsol": 12.49, "r²SCAN": 12.51, "RPBE": 13.05}, "bulk_modulus_GPa": {"PBEsol": 194, "r²SCAN": 197, "RPBE": 171}, "elastic_constants_in_PBEsol_GPa": {"C11": 263, "C12": 160, "C44": 96}}, "structure_in_PBEsol": {"point_group_within_0.04_Å": "m-3m", "in_words": "One Au has 8 Si at 2.49 Å, and lies on a site of Co, which in the perfect crystal has 8 neighbours at a mean 2.30 Å.", "nearest_atoms_Å": ["Au 0.00 0.00 0.00", "Si 1.44 1.44 1.44", "Si -1.44 -1.44 -1.44", "Si 1.44 1.44 -1.44", "Si 1.44 -1.44 1.44", "Si -1.44 1.44 -1.44", "Si 1.44 -1.44 -1.44", "Si -1.44 -1.44 1.44", "Si -1.44 1.44 1.44"]}, "Bader_charges_and_volumes_in_PBEsol": "Au -1.79 e and 22.3 Å³; the perfect host's Co -1.17 e and 13.5 Å³; the perfect host's Si +0.58 e and 12.0 Å³", "elastic_dipole_eV": {"PBEsol": [14.2, 14.2, 14.2, 0.0, 0.0, 0.0], "r²SCAN": [14.6, 14.6, 14.6, 0.0, 0.0, 0.0], "RPBE": [13.3, 13.3, 13.3, 0.0, 0.0, 0.0]}, "relaxation_volume_Å3": {"PBEsol": 11.7, "r²SCAN": 11.9, "RPBE": 12.5}, "slopes_of_the_formation_energy": {"meV_per_%_of_biaxial_strain": {"(0 0 1)": {"PBEsol": -111, "r²SCAN": -117, "RPBE": -100}}, "meV_per_%_of_strain_under_uniaxial_stress": {"[1 0 0]": {"PBEsol": -34, "r²SCAN": -36, "RPBE": -31}}}, "agreement_of_the_methods": "Each of the defect's volumes and slopes has 3 methods. Of the 3 that aren't close to zero, they agree on every sign, and their range is a median 14% of the largest size.", "series_in_PBEsol": {"hydrostatic_pressure": {"volume_change_%": [-1.5, 0.0, 1.5], "pressure_GPa": [3.02, 0.0, -2.81], "defect": {"change_in_formation_energy_meV": [218, 0, -210], "mean_distance_from_Au_to_its_8_nearest_Si_Å": [2.48, 2.494, 2.508]}}, "biaxial_strain_on_(0 0 1)": {"strain_%": [-2.0, -1.0, 0.0, 1.0, 2.0], "stress_GPa": [-4.57, -2.27, 0.0, 2.28, 4.63], "volume_change_per_unit_strain": 0.78, "defect": {"change_in_formation_energy_meV": [208, 107, 0, -116, -244], "mean_distance_from_Au_to_its_8_nearest_Si_Å": [2.484, 2.488, 2.494, 2.503, 2.513]}}, "uniaxial_stress_along_[1 0 0]": {"strain_%": [-1.0, 0.0, 1.0], "stress_GPa": [-1.47, 0.0, 1.36], "volume_change_per_unit_strain": 0.24, "defect": {"change_in_formation_energy_meV": [32, 0, -36], "mean_distance_from_Au_to_its_8_nearest_Si_Å": [2.492, 2.494, 2.497]}}}, "run_times": ["PBEsol relaxation, in the DFT code (96 atoms): 21 s on 16 vCPUs (AMD EPYC).", "PBEsol relaxation and search for lower states of the perfect supercell, in the DFT code (96 atoms): 55 s on 16 vCPUs (AMD EPYC).", "PBEsol relaxation and search for lower states, in the DFT code (96 atoms): 230 s on 16 vCPUs (Intel Xeon).", "PBEsol relaxations and searches for lower states under strain of the perfect supercell, in the DFT code, 3 runs (96 atoms): 101 to 382 s each on 16 vCPUs (AMD EPYC).", "PBEsol relaxations and searches for lower states under strain, in the DFT code, 3 runs (96 atoms): 287 to 725 s each on 16 vCPUs (AMD EPYC, Intel Xeon).", "r²SCAN relaxation and search for lower states of the perfect supercell, in the DFT code (96 atoms): 144 s on 16 vCPUs (AMD EPYC).", "r²SCAN relaxation and search for lower states, in the DFT code (96 atoms): 463 s on 16 vCPUs (Intel Xeon).", "RPBE relaxation and search for lower states of the perfect supercell, in the DFT code (96 atoms): 84 s on 16 vCPUs (AMD EPYC).", "RPBE relaxation and search for lower states, in the DFT code (96 atoms): 201 s on 16 vCPUs (AMD EPYC)."]}